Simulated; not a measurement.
{"formula": "Mg12InSn3", "space_group": "P4/mmm", "property": "electric field gradients and quadrupole couplings", "method": {"name": "r²SCAN", "program": "dft", "known_error": "In our tests on 74 crystals, 83 quadrupole couplings of various elements lay typically 10% from the measured ones, and within 25% four times in five, though small ones can be far off."}, "notes": ["The gradients are for atoms at rest. Vzz is the tensor's principal value of largest size. A coupling is the size of eQVzz/h, for the isotope's tabulated quadrupole moment Q (Stone, IAEA, INDC(NDS)-0833, 2021). A site's number counts its element's sites in the structure's order.", "Spin–orbit coupling is left out, which can move the gradients at and beside In and Sn. In our tests it moved some heavy elements' by next to nothing, and Bi's in Bi₂Se₃ by over half."], "caution": "Some of these results are doubtful; see the notes after them.", "structure": {"cell": {"a": 4.451, "c": 17.875}, "sites": [["Mg", "1a", 0, 0, 0], ["Mg", "1b", 0, 0, 0.5], ["Mg", "2g", 0, 0, 0.2504], ["Mg", "4i", 0, 0.5, 0.1246], ["Mg", "4i", 0, 0.5, 0.3752], ["In", "1c", 0.5, 0.5, 0], ["Sn", "1d", 0.5, 0.5, 0.5], ["Sn", "2h", 0.5, 0.5, 0.25]], "relaxed_in": "r²SCAN", "starting_structure": "a calculated one from the Alexandria database"}, "values": {"sites": {"Mg1": {"Vzz_1e21_V_per_m2": null}, "Mg2": {"Vzz_1e21_V_per_m2": null}, "Mg3": {"Vzz_1e21_V_per_m2": -0.31, "asymmetry": 0.0, "isotope": "25Mg", "quadrupole_coupling_size_MHz": 1.5, "highest_NQR_line_MHz": 0.451}, "Mg4": {"Vzz_1e21_V_per_m2": null}, "Mg5": {"Vzz_1e21_V_per_m2": -0.3, "asymmetry": 0.03, "isotope": "25Mg", "quadrupole_coupling_size_MHz": 1.46, "highest_NQR_line_MHz": 0.439}, "In": {"Vzz_1e21_V_per_m2": -1.98, "asymmetry": 0.0, "Vzz_axis": "along c", "isotope": "115In", "quadrupole_coupling_size_MHz": 37.0, "highest_NQR_line_MHz": 6.17}, "Sn1": {"Vzz_1e21_V_per_m2": 0.89, "asymmetry": 0.0}, "Sn2": {"Vzz_1e21_V_per_m2": 1.01, "asymmetry": 0.0}}}, "ground_state": {"method": "r²SCAN", "program": "dft", "energy_above_hull_meV_per_atom": 40, "magnetic_order": "none"}, "notes_on_the_results": {"notes": ["In 10²¹ V/m², Vzz comes out as −0.06 (asymmetry 0.00) at Mg1, −0.27 (asymmetry 0.00) at Mg2 and −0.2 (asymmetry 0.26) at Mg4. That isn't given as a value, since it changes much with the k-points.", "At In, a coarser mesh of k-points changes the gradient by 8%.", "By Löwdin's projections, In's p orbital along the axis of Vzz holds 1.25 electrons, and the two across it 1.20 each on average. These counts move charge from anions to cations, so they compare only between sites with like neighbours, and to about 0.03 electron. In our tests an imbalance of under 0.2 electron followed the gradient poorly.", "At Mg3, Mg5, Sn1 and Sn2, a coarser mesh of k-points may change the gradient by up to a quarter, or by 0.04 × 10²¹ V/m² where it is small."]}, "run_times": {"this_property": ["r²SCAN single point with electric field gradients (16 atoms, 588 k-points): 12 s on 16 vCPUs (AMD EPYC).", "r²SCAN single point with electric field gradients (16 atoms, 256 k-points): 23 s on 4 vCPUs (AMD EPYC).", "r²SCAN single point (16 atoms, 676 k-points): 23 s on 16 vCPUs (AMD EPYC).", "Together these used 11 vCPU-minutes."]}}